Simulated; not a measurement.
{"formula": "MoO3", "space_group": "Pnma", "property": "one free layer's structure and bands, and the energy to peel it off the crystal", "method": {"name": "r²SCAN+rVV10, with HSE06 for the gap that is marked so", "program": "dft", "known_error": "In our tests its exfoliation energies lay within the wide scatter of measurements for three crystals and 35% under the one measurement for a fourth, the gaps of 11 monolayers were on average a fifth narrower than tunnelling spectra give on a substrate (which itself narrows them), and the ionisation energies of three dichalcogenides were within 0.15 eV of the usual values on a substrate, so that with the narrow gaps their affinities came out 0.4 to 0.6 eV too large, while wide-gap BN's ionisation energy was 1.5 eV too small. Those tests were all without HSE06."}, "notes": ["The layer's values leave out spin–orbit coupling.", "The shortest contact between the crystal's layers is O–O.", "The layer was relaxed with about 14 Å of vacuum between its images, keeping its symmetry, and wasn't tested for distortions or unstable vibrations. Its cell is converged to about 0.3% by its stress, with any steps made between relaxations in fixed cells.", "The space group and the ground state are the bulk crystal's, as are the sizes of the errors in the later notes, though their warnings about the method hold for the layer too.", "The remaining notes are on the crystal's structure and ground state.", "A real form can lie above another if it is made at high pressure or temperature. DFT can also misrank two forms, as r²SCAN puts rutile above anatase, and hcp Co above bcc.", "The gap in r²SCAN+rVV10 is typically 20 to 30% too narrow, by our tests."], "caution": "Some of these results are doubtful; see the notes after them.", "values": {"exfoliation_energy_meV_per_Å2": 25.0, "exfoliation_energy_meV_per_atom": 45, "layer_band_gap_eV": 2.2, "layer_gap_is_direct": false, "layer_least_direct_gap_eV": 3.11, "layer_valence_top_at": "S", "layer_conduction_bottom_at": "Γ", "layer_band_gap_hse06_eV": 3.15, "layer_ionisation_energy_eV": 8.85, "layer_electron_affinity_eV": 6.65, "layer_magnetic_order": "none", "layer_thickness_between_outermost_nuclei_Å": 6.26, "layer_strain_when_freed_percent": {"least": -0.8, "greatest": -0.4}, "layer_spacing_in_the_crystal_Å": 6.88, "shortest_contact_between_layers_Å": 2.77}, "structure": {"free_layer": {"layer_group_in_its_standard_setting": "p2_1/m11", "cell": {"a": 3.662, "b": 3.877, "gamma": 90.0}, "columns": ["element", "x", "y", "height_Å"], "atoms": [["Mo", 0.75, 0.4279, -1.474], ["Mo", 0.25, 0.5721, 1.474], ["O", 0.75, 0.4658, -3.132], ["O", 0.75, 0.9799, -1.236], ["O", 0.25, 0.5024, -0.928], ["O", 0.75, 0.4976, 0.928], ["O", 0.25, 0.02, 1.236], ["O", 0.25, 0.5342, 3.132]], "relaxed_in": "r²SCAN+rVV10"}, "bulk_crystal": {"cell": {"a": 13.766, "b": 3.677, "c": 3.907}, "sites": [["Mo", "4c", 0.105, 0.25, 0.0779], ["O", "4c", 0.0889, 0.25, 0.5205], ["O", "4c", 0.2256, 0.25, 0.0345], ["O", "4c", 0.4338, 0.25, 0.4999]], "relaxed_in": "r²SCAN+rVV10", "starting_structure": "a measured one from the Crystallography Open Database"}}, "ground_state": {"method": "r²SCAN+rVV10", "program": "dft", "energy_above_hull_meV_per_atom": 24, "magnetic_order": "none"}, "notes_on_the_results": {"notes": ["Where the edges lie is less sure than the gap, since other valleys may come close.", "In HSE06, by the DFT code, at the same positions and without spin–orbit coupling, the layer's gap is 3.15 eV, indirect by 0.97 eV. The crystal's gap in HSE06 is 3.28 eV.", "The remaining notes are on the crystal's structure and ground state.", "The crystal lies 24 meV per atom above another structure of this formula, in space group P2_1/c."]}, "run_times": {"this_property": ["r²SCAN+rVV10 single point, 5 runs: from 18 s (16 atoms, 72 k-points) to 23 s (8 atoms, 42 k-points, cell with vacuum) on 4 vCPUs, summing to 1.7 min.", "r²SCAN+rVV10 relaxation in a fixed cell, 4 runs (8 atoms, 36 k-points, cell with vacuum): from 44 s (5 steps) to 63 s (6 steps) on 4 vCPUs (AMD EPYC), summing to 3.7 min.", "r²SCAN+rVV10 single point with band energies (8 atoms, 42 k-points, bands at 86 k-points, cell with vacuum): 10 s on 16 vCPUs (Intel Xeon).", "r²SCAN+rVV10 single point with band energies, 2 runs (8 atoms, 42 k-points, cell with vacuum): 17 s (bands at 30 k-points) and 21 s (bands at 10 k-points) on 4 vCPUs (Intel Xeon).", "HSE06 single point with band energies, 2 runs: 32 s (16 atoms, 50 k-points, bands at 2 k-points) and 66 s (8 atoms, 42 k-points, bands at 3 k-points) on 16 vCPUs (AMD EPYC).", "Together these used 53 vCPU-minutes."]}}